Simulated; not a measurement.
{"formula": "Y2PdPtAl4", "space_group": "Amm2", "property": "plasma frequency and Fermi velocity", "method": {"name": "r²SCAN", "program": "The DFT code and BoltzTraP2 26.3.1", "known_error": "In our tests on 28 metals, its plasma frequencies missed the measured ones by 13% in the median and were mostly too high, most of all in the magnets Fe and FeSn, at 1.7 and 2.6 times the measured."}, "notes": ["BoltzTraP2 interpolated the bands from 630 irreducible k-points. The sums over the Fermi surface are at 300 K, without spin–orbit coupling. The plasma frequency is Drude's, unscreened. All electrons are taken to have one mean free path λ, which isn't calculated. Correlations that make electrons heavier are left out."], "values": {"plasma_frequency_eV": 3.89, "rms_fermi_velocity_1e5_m_per_s": 5.62, "resistivity_times_mean_free_path_1e-16_ohm_m2": 19.4, "lowest_plasma_frequency_eV": 2.83, "highest_plasma_frequency_eV": 4.89, "resistivity_times_mean_free_path_along_best_axis_1e-16_ohm_m2": 12.5, "resistivity_times_mean_free_path_along_worst_axis_1e-16_ohm_m2": 33.2}, "structure": {"cell": {"a": 6.931, "b": 4.242, "c": 10.356}, "sites": [["Y", "2a", 0, 0, 0], ["Y", "2b", 0.5, 0, 0.1364], ["Pd", "2a", 0, 0, 0.2796], ["Pt", "2b", 0.5, 0, 0.8561], ["Al", "4c", 0.1962, 0, 0.7158], ["Al", "4c", 0.3042, 0, 0.419]], "relaxed_in": "r²SCAN", "starting_structure": "a calculated one from the Open Quantum Materials Database"}, "ground_state": {"method": "r²SCAN", "program": "dft", "energy_above_hull_meV_per_atom": 1, "magnetic_order": "none"}, "notes_on_the_results": {"notes": ["The plasma frequency is 4.89 eV along b, 3.68 along c and 2.83 along a, with a root mean square of 3.89. On their own k-mesh, these sums have 0.35 states per eV and atom at the Fermi level.", "The resistivity times λ is 12.5 × 10⁻¹⁶ Ω m² along b, 22.4 along c and 33.2 along a, with a harmonic mean of 19.4."]}, "run_times": {"this_property": ["r²SCAN single point with band energies (8 atoms, 288 k-points, bands at 102 k-points): 27 s on 4 vCPUs (AMD EPYC).", "r²SCAN single point with band energies, 4 runs (8 atoms, 288 k-points): from 15 s (bands at 261 k-points) to 19 s (bands at 630 k-points) on 16 vCPUs (AMD EPYC), summing to 64 s.", "BoltzTraP2, band interpolation and Boltzmann transport, 3 runs (8 atoms, 4 bands): from 5 s (102 irreducible k-points) to 6 s (261 irreducible k-points) on 4 vCPUs (AMD EPYC), summing to 16 s.", "Together these used 20 vCPU-minutes."]}}